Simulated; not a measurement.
{"formula": "La3Pt2Ga4", "space_group": "C2/m", "property": "relaxed structure and formation energy", "method": {"name": "r²SCAN", "program": "dft", "known_error": "On alloys and other crystals with few anions or none in our tests, it missed measured formation enthalpies by 0.05 eV per atom and volumes by 1.5% on average. Its competing phases and elements may have used any of our builds. Put on one zero, their energies agreed within 0.13 meV per atom in nine of ten, but about one magnetic run in fifty ended in another state."}, "notes": ["A learned potential took the relaxation's first steps, and DFT finished it. No distortion of lower symmetry was looked for, except any that an order of spins or orbitals brings, so the crystal may be unstable against one.", "The values with spin–orbit coupling rest on a further run, with no atom moved. All the others leave it out.", "The hull is built from a list of measured and predicted phases of these elements, in the same method. Most of those were relaxed by a learned potential and then loosely by DFT, which in a few left the potential's cell as it was.", "In our tests the cohesive energies of 22 transition metals missed by 0.4 eV per atom on average, and a compound carries its elements' errors in proportion.", "The states at the Fermi level are averaged over about 0.1 eV.", "A label such as La1 counts that element's sites, in the structure's order.", "The formation energy is relative to double hcp La, fcc Pt and α-Ga.", "Our list of phases has no other structure of this formula, so none was compared."], "structure": {"cell": {"a": 11.264, "b": 4.432, "c": 8.72, "beta": 110.53}, "sites": [["La", "2a", 0, 0, 0], ["La", "4i", 0.321, 0, 0.3571], ["Pt", "4i", 0.3961, 0, 0.7294], ["Ga", "4i", 0.0196, 0, 0.3568], ["Ga", "4i", 0.2547, 0, 0.9158]], "relaxed_in": "r²SCAN", "before_relaxation": {"source": "a calculated one from the Alexandria database", "space_group": "C2/m", "cell": {"a": 11.28, "b": 4.452, "c": 8.781, "beta": 111.17}, "sites": [["La", "2a", 0, 0, 0], ["La", "4i", 0.3207, 0, 0.357], ["Pt", "4i", 0.3958, 0, 0.73], ["Ga", "4i", 0.0188, 0, 0.356], ["Ga", "4i", 0.2542, 0, 0.9158]]}}, "values": {"formation_energy_eV_per_atom": -1.01, "energy_above_hull_meV_per_atom": 12, "cohesive_energy_eV_per_atom": 4.84, "band_gap_eV": 0.0, "states_at_fermi_level_per_eV_per_atom": 0.36, "unenhanced_sommerfeld_coefficient_mJ_per_K2_per_mol_of_atoms": 0.84, "density_g_per_cm3": 8.84, "volume_Å3_per_atom": 22.65, "magnetic_order": "none", "formation_energy_with_spin_orbit_eV_per_atom": -1.001, "band_gap_with_spin_orbit_eV": 0.0, "states_at_fermi_level_with_spin_orbit_per_eV_per_atom": 0.37, "dimensions_of_bonding": 3, "is_polar": false, "nearest_neighbours_Å": {"Pt–Ga": 2.62, "La–Ga": 3.04, "La–Pt": 3.05}, "neighbours": {"La1": "8 Ga (2 at 3.04, 2 at 3.20 and 4 at 3.41 Å), 4 Pt at 3.15 Å and 2 La at 3.86 Å", "La2": "4 Pt (1 at 3.05, 2 at 3.19 and 1 at 3.52 Å), 8 Ga at 3.14 to 3.65 Å and 2 La at 3.86 and 3.93 Å", "Pt": "3 Ga (2 at 2.62 and 1 at 2.64 Å) and 6 La at 3.05 to 3.52 Å", "Ga1": "2 Pt at 2.62 Å, 2 Ga at 2.68 and 3.17 Å and 6 La at 3.04 to 3.39 Å", "Ga2": "1 Pt at 2.64 Å, 3 Ga (2 at 2.68 and 1 at 3.17 Å) and 6 La at 3.14 to 3.65 Å"}, "lowest_mixture_of_other_formulas": [{"formula": "LaPtGa", "space_group": "Pnma", "share_of_atoms": 0.667, "formation_energy_eV_per_atom": -1.123, "structure_is_from": "the Materials Project"}, {"formula": "LaGa2", "space_group": "P6/mmm", "share_of_atoms": 0.333, "formation_energy_eV_per_atom": -0.819, "structure_is_from": "the Materials Project"}], "energy_above_that_mixture_meV_per_atom": 12}, "notes_on_the_results": {"notes": ["The relaxed crystal is itself among the listed phases, one from Alexandria.", "No lower state came from starting with parallel spins."]}, "run_times": {"relaxation_and_ground_state": ["The learned potential PET-MAD, first guess at the structure, which DFT may not use (9 atoms): 9 s on 4 vCPUs (Intel Xeon).", "r²SCAN single point, 2 runs (9 atoms): 14 s (180 k-points, light settings) and 18 s (50 k-points, spin-polarised) on 4 vCPUs (AMD EPYC).", "r²SCAN single point, 3 runs (9 atoms): from 10 s (180 k-points, spin-polarised, light settings) to 12 s (480 k-points) on 16 vCPUs (AMD EPYC), summing to 33 s.", "r²SCAN relaxation, 2 runs (9 atoms): 15 s (200 k-points, 6 steps) and 25 s (480 k-points, 5 steps) on 16 vCPUs (AMD EPYC).", "r²SCAN single point with band energies (9 atoms, 240 k-points, bands at 264 k-points): 18 s on 16 vCPUs (AMD EPYC).", "r²SCAN single point with density of states (9 atoms, 120 k-points, 960-point k-mesh for the density of states): 10 s on 16 vCPUs (AMD EPYC).", "r²SCAN+SOC single point with density of states (9 atoms, 120 k-points, 960-point k-mesh for the density of states): 46 s on 16 vCPUs (AMD EPYC).", "Together these used 42 vCPU-minutes."]}}